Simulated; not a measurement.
{"formula": "C14H15NO6", "space_group": "P-1", "property": "orbital make-up of the electronic states", "method": {"name": "r²SCAN+rVV10, with Löwdin's projections of the states", "program": "our DFT code", "known_error": "In our tests on 61 crystals, our DFT code and VASP agreed within 0.05 eV on a centre and 1 point on a share nine times in ten, but another choice of orbitals often changes a share by 10 to 60% of itself, and typically moves a centre by 0.1 eV, or by 0.3 for an early metal's d and 0.7 for a metal's p."}, "notes": ["Our DFT code projects the states on free atoms' orbitals, made orthogonal by Löwdin's method, and our own script averages over energy, so counts and shares are approximate.", "A shell's centre is the mean energy of the middle 80% of its filled states, over all its element's atoms, and its marks are the means around their 10% and 90% points. Its count includes its share of the bonds, so a formally empty shell has one too.", "What a shell has below the lowest energy that is counted, as in the 2s bands of N, O and F, is left out, so its count can be short.", "Energies are from the valence-band top, and states are counted down to −12 eV. A shell may have gaps between its marks, so its centre is a mean and needn't be a level. Weight in a distant band can pull a mark far out, and the centre too.", "The shares of the highest filled and the lowest empty state are means over any states that are degenerate with them. Those within 0.3 eV can differ, since a flatter band nearby can outweigh that state.", "The rest of the states lies in shells that aren't named, such as most elements' outer s, or in no orbital, as between the atoms.", "The remaining notes are on the crystal's structure and ground state.", "In a crystal of molecules, the gap in r²SCAN+rVV10 was typically 35 to 45% narrower than by G₀W₀ in our tests."], "values": {"filled_shells": {"C 2p": {"electrons_per_atom": 2.7, "centre_eV": -4.46, "lower_mark_eV": -8.9, "upper_mark_eV": -1.1}, "H 1s": {"electrons_per_atom": 0.7, "centre_eV": -4.71, "lower_mark_eV": -9.6, "upper_mark_eV": -2.0}, "O 2p": {"electrons_per_atom": 4.4, "centre_eV": -3.38, "lower_mark_eV": -7.9, "upper_mark_eV": -0.7}, "N 2p": {"electrons_per_atom": 1.9, "centre_eV": -7.65, "lower_mark_eV": -8.5, "upper_mark_eV": -6.2}}, "shares_within_0.3_eV_of_the_valence_band_top_percent": {"C 2p": 50, "O 2p": 48, "H 1s": 1, "the rest": 1}, "shares_within_0.3_eV_of_the_conduction_band_bottom_percent": {"O 2p": 41, "C 2p": 32, "N 2p": 24, "H 1s": 1, "the rest": 3}, "shares_of_the_highest_filled_state_percent": {"C 2p": 70, "O 2p": 28, "the rest": 1}, "shares_of_the_lowest_empty_state_percent": {"O 2p": 42, "C 2p": 31, "N 2p": 24, "H 1s": 1, "the rest": 2}}, "structure": {"cell": {"a": 7.588, "b": 8.179, "c": 12.318, "alpha": 78.74, "beta": 73.14, "gamma": 66.13}, "sites": [["C", "2i", 0.0518, 0.1839, 0.291], ["C", "2i", 0.0718, 0.7041, 0.9295], ["C", "2i", 0.0709, 0.8137, 0.1015], ["C", "2i", 0.1328, 0.1377, 0.8629], ["C", "2i", 0.1127, 0.6447, 0.7315], ["C", "2i", 0.1336, 0.2468, 0.0314], ["C", "2i", 0.1688, 0.7374, 0.999], ["C", "2i", 0.1755, 0.6064, 0.8281], ["C", "2i", 0.215, 0.5968, 0.3427], ["C", "2i", 0.2345, 0.1677, 0.9297], ["C", "2i", 0.2207, 0.5184, 0.6416], ["C", "2i", 0.2686, 0.4812, 0.4479], ["C", "2i", 0.2927, 0.9794, 0.4705], ["C", "2i", 0.3545, 0.0543, 0.3498], ["H", "2i", 0.0544, 0.6553, 0.3527], ["H", "2i", 0.1524, 0.84, 0.1504], ["H", "2i", 0.2102, 0.0761, 0.7837], ["H", "2i", 0.1752, 0.9304, 0.4789], ["H", "2i", 0.2141, 0.278, 0.0789], ["H", "2i", 0.2152, 0.3708, 0.4682], ["H", "2i", 0.2412, 0.08, 0.5309], ["H", "2i", 0.2804, 0.5153, 0.2706], ["H", "2i", 0.2699, 0.7059, 0.3245], ["H", "2i", 0.3084, 0.488, 0.8328], ["H", "2i", 0.3935, 0.1331, 0.902], ["H", "2i", 0.4008, 0.9548, 0.2896], ["H", "2i", 0.4202, 0.8663, 0.4918], ["H", "2i", 0.4283, 0.426, 0.4411], ["H", "2i", 0.4727, 0.1035, 0.3389], ["O", "2i", 0.0545, 0.0372, 0.2838], ["O", "2i", 0.1735, 0.5933, 0.5423], ["O", "2i", 0.1932, 0.2126, 0.3187], ["O", "2i", 0.34, 0.3674, 0.6554], ["O", "2i", 0.4553, 0.7001, 0.8581], ["O", "2i", 0.471, 0.6839, 0.0328], ["N", "2i", 0.3793, 0.7036, 0.9607]], "relaxed_in": "r²SCAN+rVV10", "starting_structure": "a measured one from the Crystallography Open Database"}, "ground_state": {"method": "r²SCAN+rVV10", "program": "our DFT code", "energy_above_hull_meV_per_atom": 307, "magnetic_order": "none"}, "notes_on_the_results": {"notes": ["The remaining notes are on the crystal's structure and ground state.", "Its volume ends 8% smaller than in the measured structure from which it began. The calculation leaves out thermal and zero-point expansion."]}, "run_times": {"this_property": ["Our DFT code, r²SCAN+rVV10 single point with density of states (72 atoms, 48 k-points, 360-point k-mesh for the density of states): 3.5 min on 16 vCPUs (AMD EPYC)."]}}